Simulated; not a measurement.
{"formula": "LaCo4Ge2", "space_group": "P4_2/mnm", "property": "magnetic ground state among collinear orders", "method": {"name": "r²SCAN", "program": "dft", "known_error": "On metals of V to Ni other than oxides and halides in our tests, it told rightly whether a magnet has a net moment or is an antiferromagnet in 82 of 96, made strong magnets' net moments 14% too large on average, and gave moments to 13 of 22 that have no magnetic order. Its competing phases and elements may have used any of our builds. Put on one zero, their energies agreed within 0.13 meV per atom in nine of ten, but about one magnetic run in fifty ended in another state."}, "notes": ["The moments are spins alone, and a site's is that within a sphere whose radius is about 0.4 of its atom's shortest bond.", "Moments that are too large can reverse the polarisation's sign, as they do in iron.", "r²SCAN puts the magnetic metals Cr, Fe and Co too low in energy beside many of their compounds, so one that has been made can seem unstable, most of all where that element is among its competing phases.", "In our tests r²SCAN made most magnetic metals' net moments too large, a few by over half. A weak moment can be several times too large, and even a large one may not be real."], "caution": "Some of these results are doubtful; see the notes after them.", "values": {"magnetic_order": "ferromagnetic", "kind_of_order_is_decided_in_this_method": true, "net_moment_μB_per_formula_unit": 6.0, "magnetisation_T": 0.65, "site_moments_μB": {"La": -0.09, "Co": 1.65}, "spin_polarisation_at_fermi_level_percent": -36, "list_of_orders": [{"order": "parallel spins", "energy_meV_per_magnetic_atom": 0}, {"order": "spins opposed in none of the Co–Co pairs at 2.58 Å and all at 3.02 Å", "energy_meV_per_magnetic_atom": 1.8}, {"order": "spins opposed in none of the Co–Co pairs at 2.58 Å and half at 3.02 Å", "energy_meV_per_magnetic_atom": 7.1}, {"order": "spins opposed in 2/5 of the Co–Co pairs at 2.58 Å and all at 3.02 Å", "energy_meV_per_magnetic_atom": 50}]}, "structure": {"cell": {"a": 7.655, "c": 3.669}, "sites": [["La", "2a", 0, 0, 0], ["Co", "8i", 0.1463, 0.5748, 0], ["Ge", "4f", 0.279, 0.279, 0]], "relaxed_in": "r²SCAN", "starting_structure": "a guess, made by putting other elements into a known structure and scaling its cell"}, "ground_state": {"method": "r²SCAN", "program": "dft", "energy_above_hull_meV_per_atom": 180}, "notes_on_the_results": {"notes": ["By their coarse meshes of k-points, the list's energies can be several meV off.", "The polarisation is averaged over about 0.1 eV, and is negative since it favours the minority spin.", "This is the lowest state found from 27 collinear starts. The list's distances and energies, per Co, are from rougher runs with fewer k-points, on one structure close to the final one. With the two compared states relaxed and with the full k-points, the best other state lies 9.5 meV per Co higher. The list leaves out further states, from +53 up."]}}